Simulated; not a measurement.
{"formula": "Mn2NbV3O12", "space_group": "C2/m", "property": "magnetic ground state among collinear orders", "method": {"name": "r²SCAN+U (U = 1.7 eV on Mn and 1 eV on V)", "program": "dft", "known_error": "On oxides and halides with a U in our tests, it told rightly whether a magnet has a net moment or is an antiferromagnet in 158 of 184, missed measured ordered moments by 0.3 μB on average, and gave an order to 10 of 11 that really have none. Its competing phases and elements may have used any of our builds. Put on one zero, their energies agreed within 0.13 meV per atom in nine of ten, but about one magnetic run in fifty ended in another state."}, "notes": ["The moments are spins alone, and a site's is that within a sphere whose radius is about 0.4 of its atom's shortest bond.", "A label such as Mn1 counts that element's sites, in the structure's order.", "In our tests on oxides of divalent Mn or Ni, the gap in r²SCAN with a U was mostly too narrow, by up to 1.8 eV."], "caution": "Some of these results are doubtful; see the notes after them.", "values": {"magnetic_order": "ferromagnetic", "kind_of_order_is_decided_in_this_method": false, "net_moment_μB_per_formula_unit": 10.0, "magnetisation_T": 0.55, "site_moments_μB": {"Mn1": 4.12, "Mn2": 4.15, "Mn3": 4.13, "V1": 0.12, "V2": 0.14}, "list_of_orders": [{"order": "spins opposed in none of the Mn1–Mn2 pairs at 3.57 Å, none of the Mn1–Mn3 pairs at 5.07 Å and all of the Mn1–Mn1 pairs at 6.77 Å", "energy_meV_per_magnetic_atom": -0.3}, {"order": "parallel spins", "energy_meV_per_magnetic_atom": 0}, {"order": "spins opposed in none of the Mn1–Mn2 pairs at 3.57 Å, half of the Mn1–Mn3 pairs at 5.07 Å and all of the Mn1–Mn1 pairs at 6.77 Å", "energy_meV_per_magnetic_atom": 1.1}, {"order": "spins opposed in all of the Mn1–Mn2 pairs at 3.57 Å, all of the Mn1–Mn3 pairs at 5.07 Å and all of the Mn1–Mn1 pairs at 6.77 Å", "energy_meV_per_magnetic_atom": 6.1}]}, "structure": {"cell": {"a": 18.424, "b": 7.137, "c": 6.772, "beta": 108.99}, "sites": [["Mn", "2a", 0, 0, 0], ["Mn", "2b", 0, 0.5, 0], ["Mn", "4f", 0.25, 0.25, 0.5], ["Nb", "4i", 0.0927, 0, 0.5492], ["V", "4i", 0.4046, 0, 0.4556], ["V", "8j", 0.1562, 0.2532, 0.9668], ["O", "4i", 0.0075, 0, 0.3108], ["O", "4i", 0.1533, 0, 0.8822], ["O", "4i", 0.1751, 0, 0.4571], ["O", "4i", 0.3281, 0, 0.5355], ["O", "4i", 0.3445, 0, 0.1163], ["O", "4i", 0.4804, 0, 0.6756], ["O", "8j", 0.0791, 0.2542, 0.0466], ["O", "8j", 0.0983, 0.2596, 0.6399], ["O", "8j", 0.2334, 0.2514, 0.1809]], "relaxed_in": "r²SCAN+U (U = 1.7 eV on Mn and 1 eV on V)", "starting_structure": "a calculated one from the Open Quantum Materials Database"}, "ground_state": {"method": "r²SCAN+U", "program": "dft", "energy_above_hull_meV_per_atom": 17}, "notes_on_the_results": {"notes": ["By their coarse meshes of k-points, the list's energies can be several meV off.", "The magnetic order is undecided, since the lowest states are too close to rank with confidence. One of them has opposed spins and no net moment, and the values are for another.", "No state is clearly lower than this one, of those found from 19 collinear starts. The list's distances and energies, per Mn, are from rougher runs with fewer k-points, on the structure relaxed from parallel spins. With the full k-points, and relaxed only where that promised a gain, the best other state lies 0.3 meV per Mn lower. That is so slight that parallel spins are shown by convention. The gap depends on the order: in r²SCAN+U and on the same k-points, another state, with opposed spins and no net moment, has a gap that is 0.30 eV wider. In the rougher runs, an opposed order at +2.5 meV per Mn has a gap in r²SCAN+U that is 0.39 eV wider than parallel spins'. The list leaves out further states, from +1.5 up."]}}